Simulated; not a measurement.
{"material": "amorphous Fe₇₅P₁₈W₇", "nominal_atomic_percent": {"Fe": 75.0, "P": 18.0, "W": 7.0}, "how_its_cells_were_made": "The learned potential PET-OMat-S 1.0 cooled 4 melts of about 100 atoms (starting temperature 1600 to 1800 K) at 18 to 20 K/ps, with its pressure corrected to DFT's, to 45% of their starting temperature, and then to 300 K in a few ps. VASP, in r²SCAN at one k-point, with collinear spin from a ferromagnetic start, then relaxed each glass's atoms and volume at 0 K. So fast a quench leaves more disorder than a real glass has, and the composition may really crystallise or unmix.", "cell": "Number 4 of 4. One cell's values scatter about the glass's.", "atoms_in_the_cell": {"Fe": 75, "P": 18, "W": 7}, "structure": {"method": "A learned potential's quench, relaxed in r²SCAN by VASP.", "cubic_cell_side_angstrom": 10.695, "positions_angstrom": {"Fe": [[6.05, 8.66, 4.43], [8.58, 10.27, 0.39], [2.19, 4.74, 5.22], [7.21, 9.77, 2.25], [3.68, 8.84, 5.02], [7.4, 0.62, 6.98], [3.81, 7.51, 1.52], [8.32, 1.58, 9.31], [0.34, 9.72, 0.83], [6.21, 4.31, 5.17], [5.19, 1.82, 5.66], [10.67, 5.74, 1.37], [9.39, 3.77, 2.46], [0.77, 6.51, 6.23], [3.54, 8.3, 10.04], [0.45, 5.09, 9.64], [7.91, 2.53, 4.98], [7.72, 5.27, 6.88], [2.72, 3.05, 9.9], [10.17, 8.35, 7.48], [8.37, 4.15, 8.91], [9.24, 6.83, 5.6], [3.61, 8.97, 7.7], [4.3, 4.64, 6.39], [5.9, 2.69, 9.62], [1.94, 9.06, 3.06], [8.81, 6.16, 3.02], [5.66, 6.83, 10.28], [5.8, 5.03, 8.41], [5.29, 0.59, 2.27], [4.51, 0.93, 10.6], [1.03, 9.39, 9.05], [1.11, 0.33, 4.85], [9.89, 10.23, 2.94], [10.29, 4.48, 6.78], [4.36, 1.05, 7.95], [0.16, 2.59, 8.81], [7.79, 7.08, 8.56], [5.4, 2.93, 1.39], [7.07, 6.49, 4.68], [1.58, 8.96, 6.36], [2.7, 5.6, 10.54], [8.53, 9.56, 8.74], [1.05, 3.33, 1.05], [6.83, 0.23, 4.51], [0.09, 7.54, 3.43], [10.09, 0.22, 7.31], [6.32, 0.12, 9.1], [3.18, 1.78, 1.65], [3.06, 9.99, 1.11], [1.91, 4.06, 7.72], [0.42, 2.43, 5.92], [8.0, 1.48, 2.53], [7.96, 9.01, 6.25], [9.99, 7.63, 10.01], [4.82, 5.41, 1.65], [7.75, 3.08, 0.64], [8.42, 8.53, 3.92], [5.4, 10.04, 6.31], [5.55, 9.27, 0.47], [1.44, 7.56, 0.64], [1.75, 0.95, 7.74], [9.32, 8.12, 1.63], [6.55, 2.9, 7.37], [1.61, 2.87, 3.56], [3.13, 6.79, 6.47], [9.17, 0.51, 5.11], [1.23, 0.74, 2.36], [9.98, 1.55, 0.98], [0.11, 5.0, 4.11], [6.93, 4.51, 2.75], [2.82, 2.39, 5.84], [8.96, 2.52, 7.14], [3.41, 0.61, 3.81], [1.57, 1.03, 10.56]], "P": [[8.6, 4.69, 4.77], [3.21, 3.93, 1.38], [9.83, 6.21, 8.08], [4.02, 6.61, 8.57], [7.63, 8.16, 0.03], [9.74, 3.79, 0.1], [4.59, 9.2, 2.81], [2.16, 7.16, 4.5], [4.17, 3.24, 8.09], [10.19, 9.18, 5.31], [10.19, 1.83, 3.56], [6.08, 2.36, 3.61], [3.21, 0.13, 6.1], [6.76, 1.03, 0.52], [10.27, 0.37, 9.63], [6.42, 8.9, 8.01], [3.07, 10.46, 9.4], [6.2, 4.66, 0.01]], "W": [[5.65, 7.11, 6.63], [4.52, 6.29, 4.1], [2.19, 5.73, 2.59], [6.51, 7.28, 2.21], [8.25, 5.82, 0.47], [4.09, 3.7, 3.71], [1.62, 7.03, 8.56]]}}, "density": {"method": "The volume that VASP's r²SCAN gave after the learned potential's quench.", "known_error": "Against 31 measured amorphous metals it was 3% high on average, and its root-mean-square error in a change was 9%.", "g_per_cm3": 8.19}}